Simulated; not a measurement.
{"formula": "PbMgSn2Cl8", "space_group": "P2/m", "property": "Bader charges", "method": {"name": "r²SCAN+rVV10, with Bader's analysis of the density", "program": "our DFT code", "known_error": "In our tests on over 100 crystals, our DFT code's and VASP's mean charges of an element differed by 0.01 e in the median, and by about 0.3 e at most, in perchlorates, where our DFT code's match a calculation with all the electrons."}, "notes": ["Sites are numbered by element in the order of the structure's list, and are given only where an element's atoms differ by 0.05 e or more.", "A Bader charge is not an oxidation state: in a salt it's usually smaller, and in an alloy it also counts how the atoms share the space.", "Our own script averages the atoms' charges, and gives any maximum of the density on a bond between two like atoms of a non-metal or metalloid to those atoms.", "The values leave out spin–orbit coupling.", "The remaining notes are on the crystal's structure and ground state.", "Without spin–orbit coupling, the gap in r²SCAN+rVV10 of a halide of Tl or Pb is typically about 10% too narrow.", "With spin–orbit coupling a gap in r²SCAN+rVV10 is usually too narrow, so it needn't be nearer the real one than the gap without."], "values": {"mean_charges_e": {"Pb": 1.35, "Mg": 1.74, "Sn": 1.37, "Cl": -0.73}, "charges_of_unlike_sites_e": {"Cl1": -0.68, "Cl2": -0.75, "Cl3": -0.75}, "mean_basin_volumes_Å3": {"Pb": 24.6, "Mg": 5.7, "Sn": 22.2, "Cl": 32.3}}, "structure": {"cell": {"a": 6.255, "b": 8.284, "c": 6.499, "beta": 90.34}, "sites": [["Pb", "1a", 0, 0, 0], ["Mg", "1b", 0, 0.5, 0], ["Sn", "2l", 0.5, 0.2644, 0.5], ["Cl", "2m", 0.2564, 0, 0.6369], ["Cl", "2n", 0.2241, 0.5, 0.6775], ["Cl", "4o", 0.2354, 0.279, 0.1436]], "relaxed_in": "r²SCAN+rVV10", "starting_structure": "a calculated one from the Alexandria database"}, "ground_state": {"method": "r²SCAN+rVV10", "program": "our DFT code", "energy_above_hull_meV_per_atom": 77, "magnetic_order": "none"}, "run_times": {"this_property": ["Our DFT code, r²SCAN+rVV10 single point with Bader charges (12 atoms, 108 k-points): 15 s on 16 vCPUs (Intel Xeon)."]}}